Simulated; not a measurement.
{"formula": "LaAgO2", "space_group": "R-3m", "property": "refractive index and optical absorption", "method": {"name": "r²SCAN by independent particles, moved to HSE06's gap, without excitons, local fields, phonons or spin–orbit coupling", "program": "dft", "known_error": "In our tests on 54 crystals with direct gaps over 1.2 eV, it missed the refractive index measured below the gap by 3% on average, while Abbe numbers were about a quarter too high, and absorption near the edge was often only half the measured."}, "notes": ["r²SCAN misplaces the f levels of La, so the transitions from or to them are unreliable.", "Coordinates of k are in the reciprocal axes of the conventional cell.", "The remaining notes are on the crystal's structure and ground state.", "r²SCAN puts Cu's and Ag's filled d levels too high, so such a compound's gap is typically 0.8 to 1.5 eV too narrow, and can close."], "caution": "Some of these results are doubtful; see the notes after them.", "structure": {"cell": {"a": 3.82, "c": 18.46}, "sites": [["Ag", "3a", 0, 0, 0], ["La", "3b", 0, 0, 0.5], ["O", "6c", 0, 0, 0.1105]], "relaxed_in": "r²SCAN", "starting_structure": "a calculated one from the Materials Project"}, "values": {"refractive_index_at_long_wavelengths": 2.07, "electronic_permittivity": 4.28, "refractive_index_at_589_nm": 2.15, "refractive_index_at_589_nm_by_polarisation": {"across c": 2.18, "along c": 2.08}, "birefringence_at_long_wavelengths": 0.071, "birefringence_at_589_nm": 0.095, "abbe_number": 18, "onset_of_direct_absorption_at_1_per_μm_eV": 4.28, "onset_above_band_gap_eV": 0.05, "onset_of_direct_absorption_at_10_per_μm_eV": 4.36, "direct_absorption_at_589_nm_per_μm": 0, "efficiency_of_an_ideal_solar_cell_0.5_μm_thick_by_direct_absorption_percent": 0.0}, "ground_state": {"method": "r²SCAN", "program": "dft", "energy_above_hull_meV_per_atom": 23, "magnetic_order": "none"}, "notes_on_the_results": {"notes": ["Every transition is moved up by 0.82 eV, which makes the least direct gap 4.27 eV, as in HSE06. The band gap in HSE06 is 4.23 eV, and without phonons nothing is absorbed between the two.", "The transition across r²SCAN's least direct gap, at the zone-boundary point k = (0.5, 0, 0.5), is allowed: its Kane energy 2|p|²/m is 2.37 eV, as a mean over polarisations (3.5 across c and 0.13 along c). That is summed over the 2 transitions within about 0.03 eV of the lowest. Another strong transition lies only 0.08 eV higher, and isn't counted.", "The polarisations' onsets lie close together: their spread, from where one reaches 1 per μm to where all do, is 0.06 eV.", "Up to 11 eV, the mean ε₂, smoothed by 0.1 eV, has peaks of 9.2 at 4.9 eV, 4.9 at 6.6 eV and 3.6 at 9.1 eV.", "Spin–orbit coupling, which is left out, narrows the band gap by 0.10 eV, and may move the onsets by as much.", "The onsets share the error of HSE06's gap. In our tests on crystals other than halides to which it gave 4 to 6 eV, HSE06 missed 14 measured band gaps by 0.4 eV on average, nearly always too narrow, and 28 edges of absorption by as much, either way."]}, "run_times": {"this_property": ["HSE06 single point with band energies (4 atoms, 64 k-points, bands at 3 k-points): 9 s on 16 vCPUs (AMD EPYC).", "r²SCAN single point with independent-particle optics (4 atoms, 242 k-points, 121-point k-mesh for the optics, 49 bands, k·p interpolation between the k-points): 17 s on 4 vCPUs (AMD EPYC).", "r²SCAN single point with independent-particle optics (4 atoms, 242 k-points, 1 k-point for the optics, 20 empty bands): 7 s on 4 vCPUs (AMD EPYC).", "Together these used 4.0 vCPU-minutes."]}}